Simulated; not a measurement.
{"step": "MoO2Cl2* + SiI3* → MoO2Cl* + SiClI3*", "face": "Mo₃Si(110)", "about": "Part of a network of reactions for the thermal atomic layer deposition of Mo3Si on itself. The slab was cut from the crystal at rev-vdW-DF2's lattice (a = 4.891 Å), and is 6.7 Å thick, with its lowest 44% of atoms held and Si outermost. In rev-vdW-DF2 it had the lowest surface energy of 15 endings of 5 low-index faces that aren't polar, each in its smallest cell, at chemical potentials midway between those of the film's equilibria with its two neighbouring solids. In rev-vdW-DF2's tests of this slab with Cl, CO and an adatom, a finer k-mesh than the energies' moved an energy of adsorption by up to 0.008 eV (0.5%), a wider cell (where the site was the same) by 0.005 eV (0.3%), and more held layers by 0.05 eV (3.1%), where the percentages are of those energies' mean size.", "method": "Plane-wave PAW DFT in our DFT code. rev-vdW-DF2 made the structures and vibrations, from starts that learned potentials proposed, and r²SCAN+rVV10, optB88-vdW and RPBE are single points on those structures. optB88-vdW is close kin to rev-vdW-DF2, so their agreement shows little, and RPBE has no dispersion, so it binds large fragments too weakly. A star marks what is adsorbed. Each fragment is alone in its cell on a clean face, where a film that grows is crowded and rough. Energies are electronic, with no zero-point energy unless they say so. The slab is Mo48Si24, with its lowest 32 atoms held, in a cell of 1.35 nm² by 22.5 Å, with a dipole correction. Its k-mesh is 2×2 shifted for structures and 3×3 shifted for energies, which are extrapolated from a Gaussian smearing of 0.2 eV. Each energy had a search for lower electronic states. rev-vdW-DF2's also tested for a magnet, and the other methods have spin only where it found one. Wavenumbers are with the slab held still, so by the reduced mass the stretch of a bond to one of its atoms is too low, by up to about half where that atom is much the lighter. Reactants and products are each at their lowest found, and apart, from runs that aren't among those timed here. For a metal complex that any cycle doses, a whole silane, H2, O2, O3 and N2O, that is only among the forms in which it lands from the gas. Atoms count as bonded within 1.22 times the sum of their covalent radii plus 0.1 Å, and hollows of different stacking aren't told apart.", "search": "The learned potential PET-MAD began 18 scans and 40 guesses with the bonds half made, and refined the lowest, which it also tried at 24 other places. Another learned potential climbed from 32 copies of the lowest tops. DFT tried 1 of the lowest paths, and a lower one may exist. Moves between sites and conformers are taken to be faster than the step. One calculator jumped between all these structures, which is the likely cause of any warning on its trajectory's energy.", "known_errors": ["Against 15 barriers of small molecules on Ru, Rh, Ir and NiAl, derived from measurements (three are those of functionals that match molecular beams, one of them RPBE), the mean absolute error was 0.41 eV (46% of the mean size) in rev-vdW-DF2, 0.50 (55%) in r²SCAN+rVV10, 0.35 (39%) in optB88-vdW and 0.16 (18%) in RPBE. On average rev-vdW-DF2 put the 7 from the gas 0.56 eV (77%) too low, the 5 splittings on the surface 0.29 eV (31%) too low and the 3 recombinations 0.28 eV (22%) too high. In rev-vdW-DF2, 29 differences between them of over 0.2 eV (0.87 on average) were 58% off, and 86% had the right sign. So rev-vdW-DF2 missed our pass mark (0.2 eV and 25%, with differences under 50% off and 85% right in sign). RPBE met it. Trends between faces are barely tested. No measured case had a halogen, a precursor or a large ligand, or was on Mo or a silicide.", "In all 26 whole reactions that were checked against tabulated enthalpies (of metal halides, carbonyls and RuO₄), all four methods put the way from the gaseous precursor to the film too far uphill, by a mean 1.6 to 1.9 eV a molecule (47% to 57% of the mean size). Their spread doesn't show this error, and how it's shared among the steps is unknown.", "A random 162 steps were searched again on PET-MAD alone, about three times as hard and from another seed. In rev-vdW-DF2 its top was over 0.1 eV lower (about 14% of a typical barrier) in 24, and that much higher in 11. Only 10 of the lower ones were converged saddles that lead to the products, and those were at most 0.5 eV lower.", "As a test of the program alone, VASP made r²SCAN+rVV10 single points on the same structures for 1099 steps of smaller fragments without spin. Its barriers differed from our DFT code's by a mean 0.004 eV (0.6% of their mean size), and by at most 0.03."], "outcome": "The top is a saddle that was converged on DFT's forces, with a negative curvature along its mode. DFT relaxations from its two sides gave the structures before and after it. Those could stop at 0.05 eV/Å, so either may be a shelf and no true minimum.", "top_above_the_reactants_eV": {"rev-vdW-DF2": 0.82, "r²SCAN+rVV10": 0.91, "optB88-vdW": 0.77, "RPBE": 1.26, "range": "0.49 eV, 52% of their mean size (0.14 eV without RPBE)"}, "reaction_energy_eV": {"rev-vdW-DF2": 0.1, "r²SCAN+rVV10": 0.05, "optB88-vdW": 0.11, "RPBE": -0.26, "range": "0.37 eV, 285% of their mean size (0.06 eV without RPBE)", "signs": "differ, but only by RPBE's"}, "rates": {"about": "By transition-state theory, at kT/h over the highest in free energy of the top and the two sides, with no tunnelling, diffusion or count of equivalent paths. Where two fragments meet, a constant is per site, and is to be multiplied by both coverages. The adsorbate's atoms vibrate harmonically on a rigid slab, with imaginary modes and those under 50 cm⁻¹ raised to that, which understates the entropy of what is loosely bound.", "°C": [200, 300, 400], "forward": {"rev-vdW-DF2_zero_point_change_to_the_top_eV": -0.02, "rev-vdW-DF2_prefactor_over_the_top_at_300_°C_per_s": "6.3e+12", "log10_rate_constant_per_s": {"rev-vdW-DF2": [4.3, 5.8, 6.9], "r²SCAN+rVV10": [3.4, 5.0, 6.2], "optB88-vdW": [4.8, 6.2, 7.2], "RPBE": [-0.4, 2.0, 3.6], "range": [5.2, 4.2, 3.6], "range_without_RPBE": [1.4, 1.2, 1.0]}}, "backward": {"rev-vdW-DF2_zero_point_change_to_the_top_eV": -0.02, "rev-vdW-DF2_prefactor_over_the_top_at_300_°C_per_s": "2.4e+12", "log10_rate_constant_per_s": {"rev-vdW-DF2": [4.9, 6.2, 7.2], "r²SCAN+rVV10": [3.4, 5.0, 6.1], "optB88-vdW": [5.6, 6.8, 7.6], "RPBE": [-3.6, -0.8, 1.2], "range": [9.2, 7.6, 6.4], "range_without_RPBE": [2.2, 1.8, 1.5]}}}, "in_rev-vdW-DF2": {"apart": {"MoO2Cl2*": "Mo to 3 Mo and 3 Si; Cl to 1 Mo (×2); O to 1 Mo and 1 Si (×2)", "SiI3*": "Si to 1 Mo; I to 1 Mo (×2)", "MoO2Cl*": "Mo to 3 Mo and 2 Si; O to 1 Mo and 1 Si; O to 1 Si", "SiClI3*": "Si to 1 Si; I to 1 Mo (×3)"}, "along_the_path": {"before": {"eV_against_the_top_on_the_structures_mesh": -0.29, "parting_Mo1–Cl3_Å": 2.56, "forming_Cl3–Si7_Å": 4.41, "bonded": "Mo to 3 Mo and 3 Si; Cl to 1 Mo (×2); O to 1 Mo and 1 Si (×2); I to 1 Mo (×3); Si to 1 Si"}, "top": {"eV_against_the_top_on_the_structures_mesh": 0.0, "parting_Mo1–Cl3_Å": 3.54, "forming_Cl3–Si7_Å": 3.33, "bonded": "Mo to 3 Mo and 3 Si; Cl to 1 Mo (×2); O to 1 Mo and 1 Si (×2); I to 1 Mo (×3); Si to 1 Si"}, "after": {"eV_against_the_top_on_the_structures_mesh": -0.22, "parting_Mo1–Cl3_Å": 3.9, "forming_Cl3–Si7_Å": 2.25, "bonded": "Mo to 3 Mo and 3 Si; Cl to 1 Mo (×2); O to 1 Mo and 1 Si (×2); I to 1 Mo (×2); Si to 1 Si; I to 1 Mo and 1 Si"}}, "at_the_top": {"bonds_to_the_slab_Å": {"Mo1–Si(s)": [2.4, 3.03, 3.19], "Mo1–Mo(s)": [2.66, 2.75, 2.81], "Cl2–Mo(s)": [2.75], "Cl3–Mo(s)": [2.45], "O4–Si(s)": [1.71], "O4–Mo(s)": [2.21], "O5–Si(s)": [1.69], "O5–Mo(s)": [2.22], "I6–Mo(s)": [2.85], "Si7–Si(s)": [2.4], "I8–Mo(s)": [3.17], "I9–Mo(s)": [2.83]}, "own_bonds_Å": {"Mo1–Cl2": 2.54, "Mo1–O4": 2.05, "Mo1–O5": 2.08, "I6–Si7": 2.78, "Si7–I8": 2.7, "Si7–I9": 2.83}, "bader_charge_e": -3.21, "bader_charges_e": {"Mo1": 0.96, "Cl2": -0.57, "Cl3": -0.58, "O4": -1.34, "O5": -1.34, "I6": -0.29, "Si7": 0.57, "I8": -0.34, "I9": -0.29}, "work_function_eV": {"clean": 4.7, "with_it": 5.05}, "d_band_centre_of_the_bonded_atoms_when_clean_eV": -0.31, "largest_move_of_a_slab_atom_Å": 0.24, "wavenumbers_cm-1": "36i 27 36 45 49 57 68 92 99 101 105 106 108 132 167 187 194 203 242 246 257 265 302 441 465 568 630", "structure_Å": "Mo1 0.00 0.00 0.92; Cl2 2.34 0.11 1.91; Cl3 -0.64 3.31 2.01; O4 -1.98 -0.46 1.18; O5 0.09 -2.06 1.19; I6 -1.35 7.13 2.35; Si7 1.21 6.05 2.39; I8 2.74 8.28 2.39; I9 3.18 4.02 2.27; Mo(s) -0.94 0.94 -1.55; Mo(s) 1.07 -0.50 -1.56; Mo(s) -1.37 -1.82 -0.46; Si(s) 1.18 1.84 -0.07; Si(s) -3.07 0.23 0.06; Si(s) 1.12 -2.66 0.00; Mo(s) 3.48 0.73 -0.51; Mo(s) -0.65 3.55 -0.42; Mo(s) -1.38 6.70 -0.47; Si(s) 1.04 5.83 0.00; Mo(s) 3.44 9.17 -0.57; Mo(s) 2.72 3.88 -0.51"}}, "notes": ["Past the top further bonds part, to give MoO2Cl* + SiClI2* + I*, so the path doesn't end at the equation's products, and any backward rate follows only from detailed balance."], "run_times": ["a search for a fragment's poses with the learned potential PET-MAD (77 atoms): 791 s on 16 vCPUs (AMD EPYC).", "a search for a step's saddles with the learned potential PET-MAD (81 atoms): 1,395 s on 16 vCPUs (AMD EPYC).", "rev-vdW-DF2 search for a saddle and its ends in our DFT code, with the learned potential PET-MAD choosing the steps (81 atoms): 538 s on 16 vCPUs (AMD EPYC).", "rev-vdW-DF2 relaxation of a slab in our DFT code (72 atoms): 31 s on 16 vCPUs (AMD EPYC).", "rev-vdW-DF2 single point on a slab in our DFT code, with a search for lower electronic states, 3 runs (72 to 81 atoms): 19 to 546 s each on 16 vCPUs (AMD EPYC, Intel Xeon).", "r²SCAN+rVV10 single point on a slab in our DFT code, with a search for lower electronic states, 2 runs (72 to 81 atoms): 95 to 161 s each on 16 vCPUs (AMD EPYC).", "optB88-vdW single point on a slab in our DFT code, with a search for lower electronic states, 2 runs (72 to 81 atoms): 30 to 48 s each on 16 vCPUs (AMD EPYC).", "RPBE single point on a slab in our DFT code, with a search for lower electronic states, 2 runs (72 to 81 atoms): 39 to 78 s each on 16 vCPUs (AMD EPYC, Intel Xeon).", "searches for saddles and their ends with a learned potential, and not DFT (81 atoms): 28 s on one shared H100.", "rev-vdW-DF2 force constants of an adsorbate by finite differences in our DFT code, 2 runs (81 atoms): 487 to 556 s each on 16 vCPUs (AMD EPYC, Intel Xeon)."]}